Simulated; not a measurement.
{"formula": "AgCuF3", "space_group": "Pbam", "property": "electric field gradients and quadrupole couplings", "method": {"name": "r²SCAN+U (U = 3 eV on Cu)", "program": "dft", "known_error": "In our tests on 74 crystals, none a known magnet or with a U, 83 quadrupole couplings lay typically 10% from the measured ones, but small ones can be far off, and in four salts with nearly degenerate d orbitals Fe's Mössbauer splittings were mostly 1.6 to 3 times too large."}, "notes": ["The gradients are for atoms at rest. Vzz is the tensor's principal value of largest size. A coupling is the size of eQVzz/h, for the isotope's tabulated quadrupole moment Q (Stone, IAEA, INDC(NDS)-0833, 2021). A site's number counts its element's sites in the structure's order.", "The gradients are those of the magnetic state, whose order, uneven filling of the orbitals or slight distortion can give a site a gradient or an asymmetry that the structure's symmetry forbids. Where it makes a site's atoms differ, the largest is given. An NQR line leaves out the hyperfine field of that order, which would split it.", "The remaining notes are on the crystal's structure and ground state.", "In our tests on five chlorides and bromides, the gap in r²SCAN with a U was up to 1.5 eV too narrow. We have tested no fluoride, whose gap may be several eV too narrow.", "r²SCAN+U can choose the wrong magnetic order, or give one to a crystal that really has none.", "Where Cu is beyond divalent, the gap and the moments can be false: r²SCAN with a U gave both to LaCuO₃, whose films are paramagnetic metals (Wang et al., arXiv:2504.07369, 2025).", "With a U, an order of the d orbitals can distort a crystal far more than it really does."], "caution": "The crystal's structure or ground state is in some doubt; see the notes after the results.", "structure": {"cell": {"a": 5.561, "b": 5.728, "c": 3.916}, "sites": [["Ag", "2a", 0, 0, 0], ["Cu", "2d", 0, 0.5, 0.5], ["F", "2c", 0, 0.5, 0], ["F", "4h", 0.2051, 0.1642, 0.5]], "relaxed_in": "r²SCAN+U (U = 3 eV on Cu)", "starting_structure": "a calculated one from the Alexandria database"}, "values": {"sites": {"Ag": {"Vzz_1e21_V_per_m2": 8.74, "asymmetry": 0.35}, "Cu": {"Vzz_1e21_V_per_m2": -22.7, "asymmetry": 0.55, "Vzz_axis": "at 89° to its shortest bond (to F)", "isotope": "63Cu", "quadrupole_coupling_size_MHz": 121, "highest_NQR_line_MHz": 63.3}, "F1": {"Vzz_1e21_V_per_m2": 11.6, "asymmetry": 0.08}, "F2": {"Vzz_1e21_V_per_m2": 7.99, "asymmetry": 0.17}}}, "ground_state": {"method": "r²SCAN+U", "program": "dft", "energy_above_hull_meV_per_atom": 5, "magnetic_order": "antiferromagnetic"}, "notes_on_the_results": {"notes": ["By Löwdin's projections, Cu's d orbitals hold 9.16 electrons, and dxy + dx²−y² − (dxz + dyz)/2 − dz² is −0.73, with z along the axis of Vzz. These counts move charge from anions to cations, so they compare only between sites with like neighbours, and to about 0.03 electron. A positive imbalance makes Vzz more positive, but uneven p orbitals, which aren't counted, often outweigh it.", "The remaining notes are on the crystal's structure and ground state.", "The crystal's relaxation began in space group P4/mbm with 10 atoms in the primitive cell, and didn't keep that symmetry.", "Another structure of this formula, one from our own calculations in space group Pnma, lies 5 meV per atom below the crystal.", "The electrons with a U may settle in several states, and this is the lowest that a search found in this cell."]}, "run_times": {"this_property": ["r²SCAN+U single point with electric field gradients (20 atoms, 150 k-points, spin-polarised): 21 s on 16 vCPUs (AMD EPYC).", "r²SCAN+U single point (20 atoms, 150 k-points, spin-polarised): 22 s on 16 vCPUs (AMD EPYC).", "Together these used 11 vCPU-minutes."]}}